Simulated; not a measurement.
{"formula": "Y5Al2Sn", "space_group": "I4/mcm", "property": "orbital make-up of the electronic states", "method": {"name": "r²SCAN, with Löwdin's projections of the states", "program": "our DFT code", "known_error": "In our tests on 61 crystals, our DFT code and VASP agreed within 0.05 eV on a centre and 1 point on a share nine times in ten, but another choice of orbitals often changes a share by 10 to 60% of itself, and typically moves a centre by 0.1 eV, or by 0.3 for an early metal's d and 0.7 for a metal's p."}, "notes": ["Our DFT code projects the states on free atoms' orbitals, made orthogonal by Löwdin's method, and our own script averages over energy, so counts and shares are approximate.", "A shell's centre is the mean energy of the middle 80% of its filled states, over all its element's atoms, and its marks are the means around their 10% and 90% points. Its count includes its share of the bonds, so a formally empty shell has one too.", "Energies are from the Fermi level, and states are counted down to −17 eV. A shell may have gaps between its marks, so its centre is a mean and needn't be a level. Weight in a distant band can pull a mark far out, and the centre too.", "Densities of states are of both spins, and are converged to about 5%, except beside narrow peaks and in dips. Those at the Fermi level are averaged over about 0.1 eV, so beside a steep edge they take in its tail.", "The rest of the states lies in shells that aren't named, such as most elements' outer s, or in no orbital, as between the atoms. Most metals' empty p shells aren't projected on, so their neighbours' counts and shares take in part of that weight.", "The d shell of Y is wide enough to take in part of the neighbours' states, so its weight in the filled states and at the Fermi level can be too high.", "These states are calculated without spin–orbit coupling, which would split Sn 5p."], "caution": "The crystal's structure or ground state is in some doubt; see the notes after the results.", "values": {"filled_shells": {"Y 4d": {"electrons_per_atom": 2.0, "centre_eV": -1.5, "lower_mark_eV": -4.4, "upper_mark_eV": -0.2}, "Al 3p": {"electrons_per_atom": 2.5, "centre_eV": -1.63, "lower_mark_eV": -4.0, "upper_mark_eV": -0.6}, "Sn 5s": {"electrons_per_atom": 1.4, "centre_eV": -7.58, "lower_mark_eV": -7.9, "upper_mark_eV": -6.0}, "Sn 5p": {"electrons_per_atom": 3.3, "centre_eV": -2.18, "lower_mark_eV": -3.4, "upper_mark_eV": -0.9}}, "states_at_the_fermi_level_per_eV_per_atom": 0.62, "mean_states_per_eV_per_atom_in_ranges_from_the_fermi_level": {"−1.5 to 0 eV": 0.86, "−0.3 to 0 eV": 0.69, "0 to 0.3 eV": 1.02, "0 to 1.5 eV": 0.9}, "shares_at_the_fermi_level_percent": {"Y 4d": 80, "Al 3p": 10, "Sn 5p": 1, "the rest": 8}, "states_at_the_fermi_level_per_eV_per_atom_of_its_element": {"Y 4d": 0.8, "Al 3p": 0.26, "Sn 5s": 0.005, "Sn 5p": 0.065}}, "structure": {"cell": {"a": 7.979, "c": 13.802}, "sites": [["Y", "4c", 0, 0, 0], ["Y", "16l", 0.1653, 0.6653, 0.1456], ["Al", "8h", 0.3755, 0.8755, 0], ["Sn", "4a", 0, 0, 0.25]], "relaxed_in": "r²SCAN", "starting_structure": "a calculated one from the Alexandria database"}, "ground_state": {"method": "r²SCAN", "program": "our DFT code", "energy_above_hull_meV_per_atom": 0, "magnetic_order": "ferromagnetic", "kind_of_order_is_decided_in_this_method": false}, "notes_on_the_results": {"notes": ["Within 1.5 eV of the Fermi level the density of states, per eV and atom and averaged over about 0.1 eV, is highest (1.64) at +0.35 eV. It stays above half of that from +0.12 to +0.97 eV. Within 1.5 eV of the Fermi level it is lowest (0.24) at the upper end of that range.", "The remaining notes are on the crystal's structure and ground state.", "The magnetic order is undecided, since the lowest states are too close to rank with confidence. DFT often gives a metal weak moments that the real one lacks, so this one's may not be real."]}, "run_times": {"this_property": ["Our DFT code, r²SCAN single point with density of states (16 atoms, 5×5×5 k-mesh, 10×10×10 k-mesh for the density of states, spin-polarised): 1.7 min on 16 vCPUs (AMD EPYC)."]}}